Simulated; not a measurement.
{"formula": "Tl2Cr2GeS6", "space_group": "C2/m", "property": "magnetic ground state among collinear orders", "method": {"name": "r²SCAN", "program": "dft", "known_error": "On insulators without a U in our tests, it told rightly whether a magnet has a net moment or is an antiferromagnet in 124 of 135, missed measured ordered moments by 0.4 μB on average, and gave an order to 9 of 22 that really have none. Its competing phases and elements may have used any of our builds. Put on one zero, their energies agreed within 0.13 meV per atom in nine of ten, but about one magnetic run in fifty ended in another state."}, "notes": ["The moments are spins alone, and a site's is that within a sphere whose radius is about 0.4 of its atom's shortest bond.", "A label such as S1 counts that element's sites, in the structure's order.", "The values with spin–orbit coupling rest on a further run, with no atom moved and the spins started along c. All the others leave it out."], "caution": "Some of these results are doubtful; see the notes after them.", "values": {"magnetic_order": "antiferromagnetic", "kind_of_order_is_decided_in_this_method": true, "net_moment_μB_per_formula_unit": 0.0, "site_moments_μB": {"Cr": [2.71, -2.71], "S1": [0.06, -0.06], "S2": [0.06, -0.06, 0.0]}, "with_spin_orbit": {"sizes_of_spin_moments_μB": {"Cr": 2.71}}, "without_it_on_the_same_k_points": {"sizes_of_spin_moments_μB": {"Cr": 2.71}}, "list_of_orders": [{"order": "spins opposed in none of the Cr–Cr pairs at 3.52 Å, all at 3.56 Å and none at 7.79 Å", "energy_meV_per_magnetic_atom": -16.9}, {"order": "spins opposed in none of the Cr–Cr pairs at 3.52 Å, all at 3.56 Å and all at 7.79 Å", "energy_meV_per_magnetic_atom": -16.8}, {"order": "the ground state's order (spins opposed in half of the Cr–Cr pairs at 3.52 Å, none at 3.56 Å and half at 7.79 Å)", "energy_meV_per_magnetic_atom": -16.6}, {"order": "spins opposed in all of the Cr–Cr pairs at 3.52 Å, none at 3.56 Å and none at 7.79 Å", "energy_meV_per_magnetic_atom": -7.1}, {"order": "parallel spins", "energy_meV_per_magnetic_atom": 0}]}, "structure": {"cell": {"a": 6.094, "b": 10.608, "c": 7.811, "beta": 105.27}, "sites": [["Tl", "4g", 0, 0.1663, 0], ["Cr", "4h", 0, 0.3316, 0.5], ["Ge", "2c", 0, 0, 0.5], ["S", "4i", 0.2761, 0, 0.3284], ["S", "8j", 0.2256, 0.1655, 0.6741]], "relaxed_in": "r²SCAN", "starting_structure": "a calculated one from the Alexandria database"}, "ground_state": {"method": "r²SCAN", "program": "dft", "energy_above_hull_meV_per_atom": 40}, "notes_on_the_results": {"notes": ["By their coarse meshes of k-points, the list's energies can be several meV off.", "Spins are opposed in half of the Cr–Cr pairs at 3.50 Å and in none at 3.57 Å. The spins form (110) layers 1.7 to 3.4 Å apart, two up and two down.", "This is the lowest state found from 11 collinear starts. The list's distances and energies, per Cr, are from rougher runs with fewer k-points, on the structure relaxed from parallel spins. With the two compared states relaxed and with the full k-points, this state lies 19.4 meV per Cr below parallel spins. The order that is lowest in the list has no final run to set against this one, so the pattern of the opposed spins is in doubt. The list leaves out further states, from −6.0 up.", "In its magnetic order, a distortion strains the crystal by up to 0.3% and shifts atoms by up to 0.01 Å, which is averaged out in the structure that is given.", "Without a U, the gap in r²SCAN of a compound with moments on an open d shell can be several times too narrow."]}}